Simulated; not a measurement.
{"formula": "BaIrIn3", "space_group": "Pnma", "property": "orbital make-up of the electronic states", "method": {"name": "r²SCAN, with Löwdin's projections of the states", "program": "our DFT code", "known_error": "In our tests on 61 crystals, our DFT code and VASP agreed within 0.05 eV on a centre and 1 point on a share nine times in ten, but another choice of orbitals often changes a share by 10 to 60% of itself, and typically moves a centre by 0.1 eV, or by 0.3 for an early metal's d and 0.7 for a metal's p."}, "notes": ["Our DFT code projects the states on free atoms' orbitals, made orthogonal by Löwdin's method, and our own script averages over energy, so counts and shares are approximate.", "A shell's centre is the mean energy of the middle 80% of its filled states, over all its element's atoms, and its marks are the means around their 10% and 90% points. Its count includes its share of the bonds, so a formally empty shell has one too.", "Energies are from the Fermi level, and states are counted down to −12 eV, or −17 for Ba 5p, In 5s and In 5p. A shell may have gaps between its marks, so its centre is a mean and needn't be a level. Weight in a distant band can pull a mark far out, and the centre too.", "Densities of states are of both spins, and are converged to about 5%, except beside narrow peaks and in dips. Those at the Fermi level are averaged over about 0.1 eV, so beside a steep edge they take in its tail.", "The rest of the states lies in shells that aren't named, such as most elements' outer s, or in no orbital, as between the atoms. Most metals' empty p shells aren't projected on, so their neighbours' counts and shares take in part of that weight.", "The empty d shell of Ba is projected on for the shares, and not for the counts.", "The d shell of Ba is wide enough to take in part of the neighbours' states, so its weight at the Fermi level can be too high.", "These states are calculated without spin–orbit coupling, which would split Ba 5p, In 5p and Ir 5d."], "values": {"filled_shells": {"Ba 5p": {"electrons_per_atom": 5.9, "centre_eV": -13.75, "lower_mark_eV": -14.1, "upper_mark_eV": -13.1}, "Ir 5d": {"electrons_per_atom": 8.2, "centre_eV": -2.3, "lower_mark_eV": -3.9, "upper_mark_eV": -0.9}, "In 5s": {"electrons_per_atom": 1.2, "centre_eV": -5.47, "lower_mark_eV": -8.2, "upper_mark_eV": -1.9}, "In 5p": {"electrons_per_atom": 2.2, "centre_eV": -2.84, "lower_mark_eV": -7.6, "upper_mark_eV": -0.4}}, "states_at_the_fermi_level_per_eV_per_atom": 0.54, "mean_states_per_eV_per_atom_in_ranges_from_the_fermi_level": {"−1.5 to 0 eV": 0.6, "−0.3 to 0 eV": 0.52, "0 to 0.3 eV": 0.53, "0 to 1.5 eV": 0.42}, "shares_at_the_fermi_level_percent": {"In 5p": 45, "Ir 5d": 21, "Ba 5d": 20, "In 5s": 6, "the rest": 7}, "states_at_the_fermi_level_per_eV_per_atom_of_its_element": {"Ba 5d": 0.54, "Ir 5d": 0.57, "In 5s": 0.054, "In 5p": 0.41}}, "structure": {"cell": {"a": 9.214, "b": 4.601, "c": 12.235}, "sites": [["Ba", "4c", 0.184, 0.25, 0.0011], ["Ir", "4c", 0.1067, 0.25, 0.3562], ["In", "4c", 0.0557, 0.25, 0.5785], ["In", "4c", 0.3616, 0.25, 0.7217], ["In", "4c", 0.3768, 0.25, 0.2743]], "relaxed_in": "r²SCAN", "starting_structure": "a calculated one from the Alexandria database"}, "ground_state": {"method": "r²SCAN", "program": "our DFT code", "energy_above_hull_meV_per_atom": 23, "magnetic_order": "none"}, "notes_on_the_results": {"notes": ["Within 1.5 eV of the Fermi level the density of states, per eV and atom and averaged over about 0.1 eV, is highest (0.76) at the lower end of that range. Within 1.5 eV of the Fermi level it is lowest (0.31) at the upper end of that range."]}, "run_times": {"this_property": ["Our DFT code, r²SCAN single point with density of states, 2 runs (20 atoms, 96 k-points, 588-point k-mesh for the density of states): 82 to 85 s each on 16 vCPUs (AMD EPYC).", "Of these, the runs added for the analysis of the shells (methods run: r²SCAN) used 23 vCPU-minutes.", "Of these, the runs added for the analysis of the Fermi level (methods run: r²SCAN) used 22 vCPU-minutes.", "A calculation may also rest on runs that weren't added for it."]}}